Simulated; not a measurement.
{"formula": "FeGe2", "space_group": "I4/mcm", "property": "relaxed structure and ground state", "method": {"name": "LAK", "program": "VASP 6.6.1", "in_general": "The crystal is relaxed with density functional theory in VASP, a plane-wave PAW code, using LAK, a meta-GGA functional, with spin. DFT starts from a learned potential's guess (PET-MAD or PET-OMat) where that lies near the starting structure, and from the starting structure too where the guess goes far. A few collinear magnetic orders are tried wherever a moment survives, and the relaxation keeps the starting symmetry unless such an order lowers it. All this is at 0 K, for perfectly ordered crystals, without zero-point energy, spin–orbit coupling, a Hubbard U or long-range dispersion forces. VASP gives the energies, forces and stresses, and our own optimiser moves the atoms and the cell, with the stress corrected for the finite cutoff."}, "structure": {"cell": {"a": 6.052, "c": 4.996}, "sites": [["Fe", "4a", 0, 0, 0.25], ["Ge", "8h", 0.1542, 0.6542, 0]], "relaxed_in": "LAK", "starting_structure": "a calculated one from the Materials Project", "before_relaxation": {"space_group": "I4/mcm", "cell": {"a": 5.919, "c": 4.903}, "sites": [["Fe", "4a", 0, 0, 0.25], ["Ge", "8h", 0.1549, 0.6549, 0]]}}, "values": {"volume_Å3_per_atom": 15.25, "density_g_per_cm3": 7.3, "formation_energy_eV_per_atom": 0.284, "band_gap_eV": 0.0, "magnetic_order": "antiferromagnetic", "net_spin_moment_μB_per_formula_unit": 0.0, "largest_atomic_spin_moment_μB": 2.51}, "notes_on_the_results": {"notes": ["Relaxed FeGe₂: space group I4/mcm, 6 atoms in the primitive cell, 15.25 Å³ per atom, 7.30 g/cm³", "Neighbours: Fe has 2 Fe at 2.50 Å and 8 Ge at 2.61 Å. Ge has 4 Fe at 2.61 Å and 7 Ge (1 at 2.64, 2 at 2.99 and 4 at 3.12 Å).", "Formation energy: 0.284 eV per atom, from ferromagnetic bcc Fe (space group Im-3m) and Ge (space group Fd-3m).", "Magnetism: antiferromagnetic, with no net moment. Spins are parallel out to 2.50 Å, and opposed in all of the Fe–Fe pairs at 4.28 Å and in all at 4.96 Å. The spins form alternating (100) layers, 3.0 Å apart. The moments within atomic spheres, whose radii are about 0.4 of each atom's shortest bond and so grow with it, are Fe ±2.51 μB.", "This is the lowest state found from 11 collinear starts. On the structure relaxed from parallel spins, rougher runs with fewer k-points give the states these energies in meV per Fe, by the share of Fe–Fe pairs that are opposed: this order (none at 2.50 Å and all at 4.31 Å), −84; none at 2.50 Å and 3/4 at 4.31 Å, −64; none at 2.50 Å and half at 4.31 Å, −30; parallel, 0; all at 2.50 Å and all at 4.31 Å, +229. With each relaxed and with the full k-points, this state lies 88 meV per Fe below parallel spins. The list leaves out further states, from +21 up.", "Band gap (LAK): none, so it is a metal. Its electrons could fill whole bands, but these overlap the next by at least 0.82 eV. The density of states at the Fermi level, averaged over about 0.1 eV, is 0.17 per eV per atom."]}, "run_times": {"this_calculation": ["VASP, LAK single point, 9 runs: from 2.0 min (6 atoms, 63 k-points, spin-polarised, light settings) to 18 min (12 atoms, 128 k-points, spin-polarised, light settings) on 4 vCPUs (AMD EPYC), summing to 86 min.", "VASP, LAK single point, 5 runs (spin-polarised): from 12 min to 24 min (both of those: 24 atoms, 64 k-points, light settings) on 16 vCPUs, summing to 78 min.", "The learned potential PET-OMat, finite-difference Hessian to precondition DFT's relaxation, 6 runs: from 7 s to 9 s (both of those: 6 atoms) on 4 vCPUs (Intel Xeon), summing to 50 s.", "VASP, LAK relaxation, 6 runs (spin-polarised): from 10 min (6 atoms, 8×8×8 k-mesh, 3 steps) to 2.2 h (24 atoms, 75 k-points, 5 steps) on 16 vCPUs, summing to 3.5 h.", "VASP, LAK single point with band energies (12 atoms, 250 k-points, bands at 92 k-points, spin-polarised): 22 min on 16 vCPUs (AMD EPYC).", "Together these used 89 vCPU-hours."]}}